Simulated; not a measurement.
{"step": "CH2C(O)O* → CH2* + CO2*", "face": "Cu(111)", "about": "Part of a network of reactions for the thermal atomic layer deposition of Cu on itself. The slab was cut from the crystal at rev-vdW-DF2's lattice (a = 3.608 Å), and is 6.2 Å thick, with its lowest 50% of atoms held. In rev-vdW-DF2's tests of this slab with Cl, CO and an adatom, a finer k-mesh than the energies' moved an energy of adsorption by up to 0.02 eV (1.4%), a wider cell (where the site was the same) by 0.03 eV (2.2%), and more held layers by 0.04 eV (3.0%), where the percentages are of those energies' mean size.", "method": "Plane-wave PAW DFT in our DFT code. rev-vdW-DF2 made the structures and vibrations, from starts that learned potentials proposed, and r²SCAN+rVV10, optB88-vdW and RPBE are single points on those structures. optB88-vdW is close kin to rev-vdW-DF2, so their agreement shows little, and RPBE has no dispersion, so it binds large fragments too weakly. A star marks what is adsorbed. Each fragment is alone in its cell on a clean face, where a film that grows is crowded and rough. Energies are electronic, with no zero-point energy unless they say so. The slab is Cu64, with its lowest 32 atoms held, in a cell of 0.90 nm² by 22.5 Å, with a dipole correction. Its k-mesh is 2×2 shifted for structures and 4×4 shifted for energies, which are extrapolated from a Gaussian smearing of 0.2 eV. Each energy had a search for lower electronic states. rev-vdW-DF2's also tested for a magnet, and the other methods have spin only where it found one. Wavenumbers are with the slab held still, so by the reduced mass the stretch of a bond to one of its atoms is too low, by up to about half where that atom is much the lighter. Reactants and products are each at their lowest found, and apart, from runs that aren't among those timed here. Atoms count as bonded within 1.22 times the sum of their covalent radii plus 0.1 Å, and hollows of different stacking aren't told apart.", "search": "The learned potential PET-MAD began 18 scans and 40 guesses with the bonds half made, and refined the lowest, which it also tried at 24 other places. Another learned potential climbed from 32 copies of the lowest tops. DFT tried 4 of the lowest paths, and a lower one may exist. Moves between sites and conformers are taken to be faster than the step. One calculator jumped between all these structures, which is the likely cause of any warning on its trajectory's energy.", "known_errors": ["Against 15 barriers of small molecules on Ru, Rh, Ir and NiAl, derived from measurements (three are those of functionals that match molecular beams, one of them RPBE), the mean absolute error was 0.41 eV (46% of the mean size) in rev-vdW-DF2, 0.50 (55%) in r²SCAN+rVV10, 0.35 (39%) in optB88-vdW and 0.16 (18%) in RPBE. On average rev-vdW-DF2 put the 7 from the gas 0.56 eV (77%) too low, the 5 splittings on the surface 0.29 eV (31%) too low and the 3 recombinations 0.28 eV (22%) too high. In rev-vdW-DF2, 29 differences between them of over 0.2 eV (0.87 on average) were 58% off, and 86% had the right sign. So rev-vdW-DF2 missed our pass mark (0.2 eV and 25%, with differences under 50% off and 85% right in sign). RPBE met it. Trends between faces are barely tested. No measured case had a halogen, a precursor or a large ligand, or was on Mo or a silicide.", "A random 162 steps were searched again on PET-MAD alone, about three times as hard and from another seed. In rev-vdW-DF2 its top was over 0.1 eV lower (about 14% of a typical barrier) in 24, and that much higher in 11. Only 10 of the lower ones were converged saddles that lead to the products, and those were at most 0.5 eV lower.", "As a test of the program alone, VASP made r²SCAN+rVV10 single points on the same structures for 1099 steps of smaller fragments without spin. Its barriers differed from our DFT code's by a mean 0.004 eV (0.6% of their mean size), and by at most 0.03."], "outcome": "The top is a saddle that was converged on DFT's forces, with a negative curvature along its mode. DFT relaxations from its two sides gave the structures before and after it. Those could stop at 0.05 eV/Å, so either may be a shelf and no true minimum.", "top_above_the_reactants_eV": {"rev-vdW-DF2": 1.08, "r²SCAN+rVV10": 1.25, "optB88-vdW": 1.11, "RPBE": 0.81, "range": "0.44 eV, 41% of their mean size (0.17 eV without RPBE)"}, "reaction_energy_eV": {"rev-vdW-DF2": 0.57, "r²SCAN+rVV10": 0.83, "optB88-vdW": 0.58, "RPBE": -0.08, "range": "0.91 eV, 177% of their mean size (0.26 eV without RPBE)", "signs": "differ, but only by RPBE's"}, "rates": {"about": "By transition-state theory, at kT/h over the highest in free energy of the top and the two sides, with no tunnelling, diffusion or count of equivalent paths. Where two fragments meet, a constant is per site, and is to be multiplied by both coverages. The adsorbate's atoms vibrate harmonically on a rigid slab, with imaginary modes and those under 50 cm⁻¹ raised to that, which understates the entropy of what is loosely bound.", "°C": [200, 300, 400], "forward": {"rev-vdW-DF2_zero_point_change_to_the_top_eV": -0.12, "rev-vdW-DF2_prefactor_over_the_top_at_300_°C_per_s": "6.4e+13", "log10_rate_constant_per_s": {"rev-vdW-DF2": [3.4, 5.3, 6.7], "r²SCAN+rVV10": [1.6, 3.8, 5.4], "optB88-vdW": [3.1, 5.1, 6.5], "RPBE": [6.4, 7.8, 8.8], "range": [4.8, 4.0, 3.4], "range_without_RPBE": [1.8, 1.5, 1.3]}}, "backward": {"rev-vdW-DF2_zero_point_change_to_the_top_eV": 0.0, "rev-vdW-DF2_prefactor_over_the_top_at_300_°C_per_s": "8.9e+10", "log10_rate_constant_per_s": {"rev-vdW-DF2": [5.4, 6.4, 7.0], "r²SCAN+rVV10": [6.4, 7.2, 7.7], "optB88-vdW": [5.3, 6.2, 6.9], "RPBE": [1.5, 3.2, 4.3], "range": [4.9, 4.0, 3.4], "range_without_RPBE": [1.1, 1.0, 0.8]}}}, "in_rev-vdW-DF2": {"apart": {"CH2C(O)O*": "C to 1 Cu (×2); O to 2 Cu; O to 1 Cu", "CH2*": "C to 3 Cu", "CO2*": "no bond to the slab"}, "along_the_path": {"before": {"eV_against_the_top_on_the_structures_mesh": -1.06, "parting_C1–C4_Å": 1.44, "bonded": "C to 1 Cu (×2); O to 1 Cu; O to 2 Cu"}, "top": {"eV_against_the_top_on_the_structures_mesh": 0.0, "parting_C1–C4_Å": 2.19, "bonded": "C to 3 Cu; O to 1 Cu"}, "after": {"eV_against_the_top_on_the_structures_mesh": -0.53, "parting_C1–C4_Å": 3.69, "bonded": "C to 3 Cu"}}, "at_the_top": {"bonds_to_the_slab_Å": {"C1–Cu(s)": [2.0, 2.1, 2.12], "O6–Cu(s)": [2.15]}, "own_bonds_Å": {"C1–H2": 1.11, "C1–H3": 1.12, "C4–O5": 1.19, "C4–O6": 1.23}, "bader_charge_e": -0.78, "bader_charges_e": {"C1": -0.55, "H2": 0.06, "H3": 0.04, "C4": 1.91, "O5": -1.09, "O6": -1.14}, "work_function_eV": {"clean": 5.02, "with_it": 5.31}, "d_band_centre_of_the_bonded_atoms_when_clean_eV": -2.44, "largest_move_of_a_slab_atom_Å": 0.1, "wavenumbers_cm-1": "304i 48 71 109 187 206 305 406 471 526 538 679 804 1170 1297 1979 2816 2930", "structure_Å": "C1 0.00 0.00 1.49; H2 -0.87 0.17 2.16; H3 0.85 0.52 1.99; C4 0.91 -1.73 2.49; O5 0.09 -2.17 3.23; O6 2.08 -1.70 2.14; Cu(s) -0.07 -1.42 0.09; Cu(s) -1.33 0.83 0.06; Cu(s) 1.21 0.87 0.01; Cu(s) 2.54 -1.42 0.06"}}, "run_times": ["a search for a fragment's poses with the learned potential PET-MAD (70 atoms): 574 s on 16 vCPUs (Intel Xeon).", "a search for a step's saddles with the learned potential PET-MAD (70 atoms): 619 s on 16 vCPUs (Intel Xeon).", "rev-vdW-DF2 search for a saddle and its ends in our DFT code, with the learned potential PET-MAD choosing the steps, 2 runs (70 atoms): 981 to 1,025 s each on 16 vCPUs (Intel Xeon).", "rev-vdW-DF2 relaxation of a slab in our DFT code (64 atoms): 33 s on 16 vCPUs (AMD EPYC).", "rev-vdW-DF2 single point on a slab in our DFT code, with a search for lower electronic states, 3 runs (64 to 70 atoms): 61 to 846 s each on 16 vCPUs (AMD EPYC, Intel Xeon).", "r²SCAN+rVV10 single point on a slab in our DFT code, with a search for lower electronic states, 2 runs (64 to 70 atoms): 136 to 156 s each on 16 vCPUs (AMD EPYC).", "optB88-vdW single point on a slab in our DFT code, with a search for lower electronic states, 2 runs (64 to 70 atoms): 51 to 143 s each on 16 vCPUs (AMD EPYC, Intel Xeon).", "RPBE single point on a slab in our DFT code, with a search for lower electronic states, 2 runs (64 to 70 atoms): 42 to 88 s each on 16 vCPUs (AMD EPYC, Intel Xeon).", "searches for saddles and their ends with a learned potential, and not DFT (70 atoms): 25 s on one shared H100.", "rev-vdW-DF2 force constants of an adsorbate by finite differences in our DFT code (70 atoms): 681 s on 16 vCPUs (Intel Xeon)."]}